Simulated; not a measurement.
{"formula": "Hf5In4Al", "space_group": "P4/mmm", "property": "relaxed structure and formation energy", "method": {"name": "r²SCAN", "program": "dft", "known_error": "On alloys and other crystals with few anions or none in our tests, it missed measured formation enthalpies by 0.05 eV per atom and volumes by 1.5% on average. Its competing phases and elements may have used any of our builds. Put on one zero, their energies agreed within 0.13 meV per atom in nine of ten, but about one magnetic run in fifty ended in another state."}, "notes": ["A learned potential took the relaxation's first steps, and DFT finished it. No distortion of lower symmetry was looked for, except any that an order of spins or orbitals brings, so the crystal may be unstable against one.", "The values with spin–orbit coupling rest on a further run, with no atom moved. All the others leave it out.", "The hull is built from a list of measured and predicted phases of these elements, in the same method. Most of those were relaxed by a learned potential and then loosely by DFT, which in a few left the potential's cell as it was.", "In our tests the cohesive energies of 22 transition metals missed by 0.4 eV per atom on average, and a compound carries its elements' errors in proportion.", "The states at the Fermi level are averaged over about 0.1 eV.", "A label such as Hf1 counts that element's sites, in the structure's order.", "The formation energy is relative to hcp Hf, tetragonal In and fcc Al.", "Our list of phases has no other structure of this formula, so none was compared."], "structure": {"cell": {"a": 3.079, "c": 21.94}, "sites": [["Hf", "1a", 0, 0, 0], ["Hf", "2g", 0, 0, 0.2031], ["Hf", "2g", 0, 0, 0.4104], ["In", "2h", 0.5, 0.5, 0.1018], ["In", "2h", 0.5, 0.5, 0.3058], ["Al", "1d", 0.5, 0.5, 0.5]], "relaxed_in": "r²SCAN", "before_relaxation": {"source": "a calculated one from the Alexandria database", "space_group": "P4/mmm", "cell": {"a": 3.087, "c": 22.113}, "sites": [["Hf", "1a", 0, 0, 0], ["Hf", "2g", 0, 0, 0.2026], ["Hf", "2g", 0, 0, 0.4109], ["In", "2h", 0.5, 0.5, 0.1015], ["In", "2h", 0.5, 0.5, 0.3058], ["Al", "1d", 0.5, 0.5, 0.5]]}}, "values": {"formation_energy_eV_per_atom": -0.287, "energy_above_hull_meV_per_atom": 14, "cohesive_energy_eV_per_atom": 4.79, "band_gap_eV": 0.0, "states_at_fermi_level_per_eV_per_atom": 0.56, "unenhanced_sommerfeld_coefficient_mJ_per_K2_per_mol_of_atoms": 1.32, "density_g_per_cm3": 11.01, "volume_Å3_per_atom": 20.8, "magnetic_order": "none", "formation_energy_with_spin_orbit_eV_per_atom": -0.288, "band_gap_with_spin_orbit_eV": 0.0, "states_at_fermi_level_with_spin_orbit_per_eV_per_atom": 0.57, "dimensions_of_bonding": 3, "is_polar": false, "nearest_neighbours_Å": {"Hf–Al": 2.93, "Hf–Hf": 3.08, "In–In": 3.08}, "neighbours": {"Hf1": "4 Hf at 3.08 Å and 8 In at 3.12 Å [cuboctahedron]", "Hf2": "4 Hf at 3.08 Å and 8 In (4 at 3.11 and 4 at 3.13 Å) [cuboctahedron]", "Hf3": "4 Al at 2.93 Å, 4 Hf at 3.08 Å and 4 In at 3.16 Å [cuboctahedron]", "In1": "4 In at 3.08 Å and 8 Hf (4 at 3.11 and 4 at 3.12 Å) [cuboctahedron]", "In2": "4 In at 3.08 Å and 8 Hf (4 at 3.13 and 4 at 3.16 Å) [cuboctahedron]", "Al": "8 Hf at 2.93 Å and 4 Al at 3.08 Å [cuboctahedron]"}, "lowest_mixture_of_other_formulas": [{"formula": "HfIn", "space_group": "P4/mmm", "share_of_atoms": 0.689, "formation_energy_eV_per_atom": -0.257, "structure_is_by_analogy": true}, {"formula": "Hf4Al3", "space_group": "P6/mmm", "share_of_atoms": 0.233, "formation_energy_eV_per_atom": -0.446, "structure_is_from": "the Materials Project"}, {"formula": "Hf2In5", "space_group": "P4/mbm", "share_of_atoms": 0.078, "formation_energy_eV_per_atom": -0.251, "structure_is_from": "the Materials Project"}], "energy_above_that_mixture_meV_per_atom": 14}, "notes_on_the_results": {"notes": ["No lower state came from starting with parallel or opposed spins."]}, "run_times": {"relaxation_and_ground_state": ["The learned potential PET-MAD, first guess at the structure, which DFT may not use (10 atoms): 10 s on 4 vCPUs (AMD EPYC).", "r²SCAN single point, 12 runs: from 11 s (10 atoms, 144 k-points, light settings) to 32 s (10 atoms, 144 k-points, spin-polarised, light settings) on 4 vCPUs (AMD EPYC), summing to 4.3 min.", "r²SCAN single point, 2 runs (20 atoms, 81 k-points, spin-polarised, light settings): 10 to 11 s each on 16 vCPUs (AMD EPYC).", "r²SCAN relaxation (10 atoms, 196 k-points, 4 steps): 11 s on 16 vCPUs (AMD EPYC).", "r²SCAN single point with band energies (10 atoms, 242 k-points, bands at 126 k-points): 13 s on 16 vCPUs (AMD EPYC).", "r²SCAN single point with density of states (10 atoms, 98 k-points, 784-point k-mesh for the density of states): 26 s on 4 vCPUs (AMD EPYC).", "r²SCAN+SOC single point with density of states (10 atoms, 98 k-points, 784-point k-mesh for the density of states): 30 s on 16 vCPUs (AMD EPYC).", "Together these used 40 vCPU-minutes."]}}